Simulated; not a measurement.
{"formula": "ThSbSe", "space_group": "P4/nmm", "property": "electric field gradients and quadrupole couplings", "method": {"name": "r²SCAN+rVV10", "program": "dft", "known_error": "In our tests on 74 crystals, 83 quadrupole couplings of various elements lay typically 10% from the measured ones, and within 25% four times in five, though small ones can be far off."}, "notes": ["The gradients are for atoms at rest. Vzz is the tensor's principal value of largest size. A coupling is the size of eQVzz/h, for the isotope's tabulated quadrupole moment Q (Stone, IAEA, INDC(NDS)-0833, 2021).", "Spin–orbit coupling is left out, which can move the gradients at and beside Th and Sb. In our tests it moved some heavy elements' by next to nothing, and Bi's in Bi₂Se₃ by over half.", "We haven't compared a gradient at Th with measurement, so the known error doesn't cover it."], "caution": "Some of these results are doubtful; see the notes after them.", "values": {"sites": {"Th": {"Vzz_1e21_V_per_m2": -9.73, "asymmetry": 0.0, "isotope": "229Th", "quadrupole_coupling_size_MHz": 731, "highest_NQR_line_MHz": 219}, "Sb": {"Vzz_1e21_V_per_m2": -26.9, "asymmetry": 0.0, "Vzz_axis": "along c", "isotope": "121Sb", "quadrupole_coupling_size_MHz": 354, "highest_NQR_line_MHz": 106}, "Se": {"Vzz_1e21_V_per_m2": -6.16, "asymmetry": 0.0}}}, "structure": {"origin_choice": 2, "cell": {"a": 4.266, "c": 8.758}, "sites": [["Th", "2c", 0.25, 0.25, 0.2865], ["Sb", "2a", 0.75, 0.25, 0], ["Se", "2c", 0.25, 0.25, 0.6321]], "relaxed_in": "r²SCAN+rVV10", "starting_structure": "a calculated one from the Materials Project"}, "ground_state": {"method": "r²SCAN+rVV10", "program": "dft", "energy_above_hull_meV_per_atom": 26, "magnetic_order": "none"}, "notes_on_the_results": {"notes": ["By Löwdin's projections, Sb's p orbital along the axis of Vzz holds 1.31 electrons, and the two across it 1.05 each on average. These counts move charge from anions to cations, so they compare only between sites with like neighbours, and to about 0.03 electron. In our tests such counts followed large changes of a gradient, but not always those of about 10%.", "At Th and Se, a coarser mesh of k-points may change the gradient by up to a quarter, or by 0.04 × 10²¹ V/m² where it is small."]}, "run_times": {"this_property": ["r²SCAN+rVV10 single point with electric field gradients (6 atoms, 2,400 k-points): 14 s on 16 vCPUs (AMD EPYC).", "r²SCAN+rVV10 single point with electric field gradients (6 atoms, 1,152 k-points): 18 s on 4 vCPUs (AMD EPYC).", "r²SCAN+rVV10 single point (6 atoms, 512 k-points): 16 s on 4 vCPUs (AMD EPYC).", "Together these used 6.0 vCPU-minutes."]}}